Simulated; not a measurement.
{"formula": "Nb2FeB2", "space_group": "P4/mbm", "property": "surface energy and work function", "of": {"face": "(1 1 0)", "terminations": ["Nb, with 2 Fe at 0.58 Å beneath it as cut", "B, with Nb2B2 at 0.90 Å beneath it as cut"]}, "method": {"name": "r²SCAN on a slab", "program": "dft", "known_error": "In our r²SCAN tests on four faces of Fe and Ni, work functions were 0.25 to 1.0 eV too low, and Fe's mean surface energy matched measurement; other magnets' are untested."}, "notes": ["The slab was started in the crystal's magnetic order, and no other was tried at the face.", "The surface stress is rough: in our test on one face of a metal, it went from 0.8 to 1.9 N/m with the mesh and the thickness.", "The moments are sizes, for each element's outermost atoms, however deep those lie. Each is within a sphere whose radius is about 0.4 of its atom's shortest bond, so a change in that bond at the face changes the value by that alone.", "The cut breaks 22.0 Nb–B (2.40 to 2.41 Å), 18.3 Nb–Nb (3.03 to 3.07 Å), 14.6 Fe–B (2.41 Å) and 14.6 Nb–Fe (2.72 Å) bonds per nm², for the two new faces together.", "The slab's two sides differ, so its energy and stress are their means, and any pair of numbers is in the order of the terminations.", "The slab is bare and stoichiometric. A learned potential (PET-OMat) chose its cut and starting positions, from which r²SCAN relaxed it, with its middle held. A reconstruction may have been missed, and no other thickness was tried.", "The remaining notes are on the crystal's structure and ground state.", "r²SCAN puts the magnetic metals Cr, Fe and Co too low in energy beside many of their compounds, so one that has been made can seem unstable, most of all where that element is among its competing phases.", "r²SCAN can give a metal moments that are too large, or that the real one lacks, and can choose the wrong order."], "values": {"mean_surface_energy_J_per_m2": 3.35, "work_function_eV": [4.22, 4.88], "mean_tensile_surface_stress_averaged_over_directions_N_per_m": 3.1, "outer_atoms_move_out_from_slab_middle_A": [{"Nb": -0.08}, {"B": -0.17}], "moment_within_spheres_of_topmost_atoms_μB": [{"Fe": 2.49}, {"Fe": 2.18}], "their_moment_within_spheres_in_the_crystal_μB": [{"Fe": 2.34}, {"Fe": 2.34}]}, "structure": {"cell": {"a": 5.914, "c": 3.268}, "sites": [["Nb", "4g", 0.1812, 0.6812, 0], ["Fe", "2b", 0, 0, 0.5], ["B", "4h", 0.3925, 0.8925, 0.5]], "relaxed_in": "r²SCAN", "starting_structure": "a calculated one from the Materials Project", "slab": {"atoms": 30, "thickness_A": 12.5, "surface_cell": {"a": 3.27, "b": 8.36, "gamma": 90.0}}}, "ground_state": {"method": "r²SCAN", "program": "dft", "energy_above_hull_meV_per_atom": 19, "magnetic_order": "antiferromagnetic"}, "notes_on_the_results": {"notes": ["Another cut of this face gives 3.51 J/m², as the mean of its two sides."]}, "run_times": {"this_property": ["The learned potential PET-OMat, first guess at the structure, which DFT may not use (10 atoms): 9 s on 4 vCPUs (AMD EPYC).", "The learned potential PET-OMat, screening and relaxations of candidate slabs, 3 runs (at most 96 atoms): from 35 s (1 face) to 2.0 min (11 faces) on 16 vCPUs (AMD EPYC), summing to 3.4 min.", "r²SCAN relaxation in a fixed cell, 5 runs (spin-polarised, cell with vacuum): from 59 s (20 atoms, 84 k-points, 6 steps) to 4.2 min (60 atoms, 30 k-points, 6 steps) on 16 vCPUs (AMD EPYC), summing to 10 min.", "r²SCAN single point, 10 runs (spin-polarised): from 37 s (10 atoms, 1,870 k-points) to 4.0 min (60 atoms, 63 k-points, cell with vacuum) on 16 vCPUs (AMD EPYC), summing to 16 min.", "Together these used 8.0 vCPU-hours.", "These runs were for 5 cuts of its faces together."]}}